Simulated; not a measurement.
{"formula": "RbBrCl4", "space_group": "P-1", "property": "refractive index and optical absorption", "method": {"name": "r²SCAN+rVV10 by independent particles, moved to HSE06's gap, without excitons, local fields, phonons or spin–orbit coupling", "program": "dft", "known_error": "In our tests on 54 crystals with direct gaps over 1.2 eV, it missed the refractive index measured below the gap by 3% on average, while Abbe numbers were about a quarter too high, and absorption near the edge was often only half the measured."}, "notes": ["Local fields, which are strong in a molecule or a molecular ion, would lower the index most along its bonds, and can halve the birefringence.", "The onsets share the error of HSE06's gap. In our tests on 150 semiconductors to which it gave 1 to 4 eV, HSE06 missed the measured gap by 0.3 eV on average, and was up to about 1 eV too narrow in ionic ones.", "Coordinates of k are in the reciprocal axes of the conventional cell.", "The remaining notes are on the crystal's structure and ground state.", "The gap of a halide in r²SCAN+rVV10 is typically 25 to 35% too narrow, by our tests."], "caution": "The crystal's structure or ground state is in some doubt; see the notes after the results.", "values": {"refractive_index_at_long_wavelengths": 2.04, "electronic_permittivity": 4.16, "refractive_index_at_589_nm": 2.2, "refractive_index_at_589_nm_by_polarisation": {"at 52° from a": 1.58, "at 37° from c": 2.31, "at 24° from b": 2.58}, "birefringence_at_long_wavelengths": 0.794, "birefringence_at_589_nm": 1.009, "abbe_number": 7.5, "onset_of_direct_absorption_at_1_per_μm_eV": 3.21, "onset_above_band_gap_eV": 0.15, "onset_of_direct_absorption_at_10_per_μm_eV": 3.36, "direct_absorption_at_589_nm_per_μm": 0, "efficiency_of_an_ideal_solar_cell_0.5_μm_thick_by_direct_absorption_percent": 2.9}, "structure": {"cell": {"a": 5.731, "b": 7.871, "c": 9.378, "alpha": 62.98, "beta": 80.16, "gamma": 87.53}, "sites": [["Rb", "2i", 0.1906, 0.4426, 0.2244], ["Br", "2i", 0.2874, 0.0186, 0.8635], ["Cl", "2i", -0.0458, 0.187, 0.6725], ["Cl", "2i", 0.2872, 0.6458, 0.4778], ["Cl", "2i", 0.2882, 0.7388, 0.8227], ["Cl", "2i", 0.2896, 0.3003, 0.8997]], "relaxed_in": "r²SCAN+rVV10", "starting_structure": "a calculated one from the Alexandria database"}, "ground_state": {"method": "r²SCAN+rVV10", "program": "dft", "energy_above_hull_meV_per_atom": 22, "magnetic_order": "none"}, "notes_on_the_results": {"notes": ["Every transition is moved up by 0.90 eV, which makes the least direct gap 3.06 eV, as in HSE06. That is also its band gap.", "The transition across r²SCAN+rVV10's least direct gap, at the zone-boundary point k = (0.5, 0.5, 0.5), is forbidden or nearly so: its Kane energy 2|p|²/m is under 0.01 eV. The first transition at that point whose mean Kane energy is 1 eV or more lies 0.33 eV higher.", "Some polarisation reaches 1 per μm at 3.19 eV, and at 3.43 eV all of them do, a spread of 0.24 eV. The first polarisation lies at 41° from a and the last at 47° from c, 89° apart.", "Up to 10 eV, the mean ε₂, smoothed by 0.1 eV, has 5 peaks, of which the lowest in energy and the most prominent are 5.5 at 3.6 eV, 10 at 4.1 eV, 1.6 at 6.4 eV and 1.3 at 8.5 eV.", "Sunlight (AM1.5G) offers 1.6 mA/cm² above the band gap of 3.06 eV, of which a film 500 nm thick on a mirror, with no reflection at its front, absorbs 1.1. With only the radiative loss of a perfect absorber with that gap, a film's efficiency would be 2.9%.", "The remaining notes are on the crystal's structure and ground state.", "The crystal's relaxation moved far from the starting structure."]}, "run_times": {"this_property": ["HSE06 single point with band energies (12 atoms, 30 k-points, bands at 9 k-points): 28 s on 16 vCPUs (Intel Xeon).", "r²SCAN+rVV10 single point with independent-particle optics (12 atoms, 48 k-points, 109 bands, k·p interpolation between the k-points): 14 s on 16 vCPUs (AMD EPYC).", "r²SCAN+rVV10 single point with independent-particle optics (12 atoms, 48 k-points, 1 k-point for the optics, 24 empty bands): 18 s on 16 vCPUs (Intel Xeon).", "Together these used 16 vCPU-minutes."]}}